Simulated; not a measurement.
{"title": "AsH₃(g) → AsH₂* + H*, at the two atoms of one dimer (bare Ge and bare Ge) on otherwise H-covered Si(001)-2×1", "sort": "dissociative adsorption", "process": "epitaxy on Si from the vapour, or its doping, pretreatment or contamination", "equation": "AsH₃(g) → AsH₂* + H*", "surface": "H-covered Si(001)-2×1: rows of dimers, eight to a cell. Each dangling bond bears H, except at the reacting site. The site is the two atoms of one dimer (Ge and Ge), which are bare. What it costs to uncover a site isn't counted. In the equation, * marks a group on the surface.", "molecules": ["arsine"], "series": [{"series": "dissociative adsorption, as the site's atoms change (reaction: AsH₃(g) → AsH₂* + H*; crystal: Si; face: (001)-2×1; cover of the other sites: H; site: the two atoms of one dimer)", "what_changes": "the site's atoms", "here": "at the two atoms of one dimer (bare Ge and bare Ge)"}, {"series": "dissociative adsorption, as the reaction changes (crystal: Si; face: (001)-2×1; cover of the other sites: H; at the two atoms of one dimer (bare Ge and bare Ge))", "what_changes": "the reaction", "here": "AsH₃(g) → AsH₂* + H*"}, {"series": "dissociative adsorption, as the cover of the other sites changes (reaction: AsH₃(g) → AsH₂* + H*; crystal: Si; face: (001)-2×1; at the two atoms of one dimer (bare Ge and bare Ge))", "what_changes": "the cover of the other sites", "here": "H"}, {"series": "dissociative adsorption, as the face changes (reaction: AsH₃(g) → AsH₂* + H*; crystal: Si; cover of the other sites: H; site's atoms: Ge and Ge)", "what_changes": "the face", "here": "(001)-2×1, at the two atoms of one dimer (bare Ge and bare Ge)"}], "method": {"slab": "The slab has 7 atomic layers, and was built at the bulk's r²SCAN+rVV10 lattice constants. Its lowest two layers are held, as is the underside's ending of H. The top's reconstruction and cover were chosen, and weren't tested against others. For this record DFT relaxed all but the 64 held atoms of the slab's 158 (Ge₂Si₁₁₀H₄₆), in a periodic cell of 15.37 by 15.37 Å at 90° (2.36 nm²) that is 25 Å high.", "dft": "Plane-wave PAW DFT in our DFT code, with a cutoff of 510 eV (around which the plane waves fade out), the single k-point (0.25, 0.25), Gaussian smearing of 0.02 eV and a dipole correction. Each gas is one molecule in a box, at the same cutoff. Structures were converged on r²SCAN+rVV10's own forces, to 0.03 eV/Å unless a doubt says otherwise, by our optimiser, in which a learned potential only chooses the next point. Each energy is then a single point with a search for lower electronic states, magnetic ones included. The values in HSE06-D3(BJ), rev-vdW-DF2, RPBE and ωB97M-V are such single points on r²SCAN+rVV10's structures, and not those methods' own minima or saddles. RPBE has no dispersion term, so can put a state that dispersion binds, as it does a large adsorbed molecule, far too high.", "search": "Paths were searched with the potential PET-MAD (PET-MAD-S 1.6, learned from r²SCAN without spin), with D3(BJ) added. From 2 choices of reacting atoms it relaxed 108 poses with the bonds half made, tried to climb from 14 of them to saddles, and drove the bonds from 10 other starts, and found 24 paths, repeats included. 3 of the lowest paths were then tried in DFT. The record gives one that runs downhill from the gas if there is one, and otherwise the lowest, preferring those without side reactions. Each saddle has a negative curvature in DFT, and was followed down on both sides. A lower path, or another reaction altogether, may exist. Any barrier between the gas and the path's start wasn't searched for in DFT.", "clusters": "A value “on a cluster” is the slab's in ωB97M-V, plus the named method's less ωB97M-V's on H15AsGe2Si7, which is cut from each structure around the reacting atoms, with H on its 12 cut bonds. A gas is its own cluster. Those runs are our DFT code's, all-electron and scalar-relativistic, with the functionals in x2c-TZVPPall with added diffuse functions, and with no counterpoise correction. CCSD(T) is on restricted Hartree–Fock orbitals, with a frozen core and frozen natural orbitals, in x2c-TZVPPall, and MP2 adds the step to x2c-QZVPPall with diffuse functions, without extrapolating. Whatever the cluster leaves out, such as most of a molecule's binding by dispersion, stays the hybrid's. As a test of the cut, the change from r²SCAN+rVV10 to ωB97M-V in the barrier differs by 0.00 eV between cluster and slab, or 1% of that value.", "zero_point_terms": "They are harmonic, from the vibrations of 10 atoms at and around the reacting bonds, with all the others held. Each is for r²SCAN+rVV10's own states, and needn't suit a method whose value is between others.", "warnings": "The optimiser's points go through the program's interface for dynamics, which can warn of a trajectory's energy whenever the search jumps to an unrelated structure. A real change of electronic state at a given structure shows against its single point, and is then listed as a doubt."}, "known_errors": ["This sort of step missed our check against measurements. Against 3 measured activation energies of hydrides' and HCl's sticking on Si(001) and Ge(001), with zero-point terms added and the lowest of our mechanisms for each, r²SCAN+rVV10 was off by 0.33 eV on average (98% of their mean size), and too low in each. On the same structures the error was 0.26 eV (77%) in HSE06-D3(BJ), 0.21 eV (62%) in rev-vdW-DF2, 0.19 eV (57%) in RPBE. An apparent activation energy of sticking is only a rough measure of the saddle's energy from the gas.", "In 94 random steps of this kind, a second search with two to four times the tries found a path more than 0.1 eV lower, or one with no barrier, in 6, where barriers averaged 1.0 eV. Six slower ones hadn't ended, and neither search can find a mechanism that wasn't among its routes.", "On our structures, mostly of non-metals, VASP's single points repeated 133 of r²SCAN+rVV10's barriers to 0.008 eV on average (1% of their mean size), and 159 reaction energies to 0.012 eV (1%). A finer k-mesh moved such values by under 0.01 eV on average (under 1%), and by 0.17 eV at most.", "Energies are electronic ones, extrapolated to no smearing, with no zero-point, thermal or entropy terms and no spin–orbit coupling. They hold for this slab and coverage, and the slab's size wasn't varied for this case."], "reacting_bonds": {"site_and_mechanism": "AsH₂ goes to a surface Ge atom and H to the other", "bonds_to_form": ["As159–Ge11", "H160–Ge12"], "bonds_to_break": ["As159–H160"]}, "outcome": "One saddle was found on the path.", "values": [{"quantity": "barrier", "definition": "The energy of the saddle less that of the path's start.", "eV": {"r²SCAN+rVV10": 0.61, "CCSD(T) on a cluster": 0.75, "HSE06-D3(BJ)": 0.69, "rev-vdW-DF2": 0.64, "RPBE": 0.65, "ωB97M-V": 0.89}, "agreement": "The slab's 4 methods with dispersion span 0.28 eV, or 46% of r²SCAN+rVV10's value.", "zero_point_term_to_add_eV": {"r²SCAN+rVV10": -0.09}}, {"quantity": "saddle's energy from the gas", "definition": "The energy of the saddle less that of the reactants apart. It's negative where the saddle lies below the gas's level.", "eV": {"r²SCAN+rVV10": -0.15, "CCSD(T) on a cluster": -0.01, "HSE06-D3(BJ)": -0.25, "rev-vdW-DF2": 0.0, "RPBE": 0.42, "ωB97M-V": 0.08}, "agreement": "The slab's 4 methods with dispersion disagree on the sign, and span 0.33 eV, or 220% of r²SCAN+rVV10's value. RPBE, without dispersion, has the opposite sign to r²SCAN+rVV10.", "zero_point_term_to_add_eV": {"r²SCAN+rVV10": -0.02}}, {"quantity": "reverse barrier", "definition": "The energy of the saddle less that of the path's end.", "eV": {"r²SCAN+rVV10": 1.88, "CCSD(T) on a cluster": 2.09, "HSE06-D3(BJ)": 1.89, "rev-vdW-DF2": 1.72, "RPBE": 1.74, "ωB97M-V": 2.21}, "agreement": "The slab's 4 methods with dispersion span 0.49 eV, or 26% of r²SCAN+rVV10's value.", "zero_point_term_to_add_eV": {"r²SCAN+rVV10": -0.07}}, {"quantity": "adsorption energy", "definition": "The energy of the path's start less that of the reactants apart. It's negative where the gas binds. In that state Ge11–As159 formed already, though none of the step's bonds has parted. Only places near the reacting sites were searched.", "eV": {"r²SCAN+rVV10": -0.76, "CCSD(T) on a cluster": -0.77, "HSE06-D3(BJ)": -0.94, "rev-vdW-DF2": -0.65, "RPBE": -0.23, "ωB97M-V": -0.81}, "agreement": "The slab's 4 methods with dispersion agree on the sign, and span 0.29 eV, or 38% of r²SCAN+rVV10's value. RPBE, without dispersion, has the same sign as r²SCAN+rVV10.", "zero_point_term_to_add_eV": {"r²SCAN+rVV10": 0.06}}, {"quantity": "reaction energy", "definition": "The energy of the path's end less that of the reactants apart. It's negative where the step releases energy. The product is the minimum in which this path ends, and may not be the lowest.", "eV": {"r²SCAN+rVV10": -2.03, "CCSD(T) on a cluster": -2.11, "HSE06-D3(BJ)": -2.14, "rev-vdW-DF2": -1.72, "RPBE": -1.32, "ωB97M-V": -2.13}, "agreement": "The slab's 4 methods with dispersion agree on the sign, and span 0.42 eV, or 21% of r²SCAN+rVV10's value. RPBE, without dispersion, has the same sign as r²SCAN+rVV10.", "zero_point_term_to_add_eV": {"r²SCAN+rVV10": 0.05}}], "rate_constants": {"about": "log₁₀ of rates in s⁻¹ over one saddle at one site, by harmonic transition-state theory. Each takes its method's energies, and r²SCAN+rVV10's quantum vibrations of the atoms that the zero-point terms cover, with those under 50 cm⁻¹ raised to that. The spread is that of the methods with dispersion. It isn't the whole error, since tunnelling, other paths, anharmonic motion and the other atoms' entropy are left out. None is given where a barrier is too low for the theory, or from a molecule that the method binds by under 3kT. They haven't been checked against measurements, and aren't rates of growth or etching.", "tables": [{"of": "From the gas over the saddle. It's for a free site and an ideal gas at 1 Torr, and holds while adsorbed molecules mostly desorb again. None is given where they would mostly fill the site.", "rates": [{"celsius": 400, "log10_per_second": {"r²SCAN+rVV10": 3.2, "CCSD(T) on a cluster": 2.2, "HSE06-D3(BJ)": 3.9, "rev-vdW-DF2": 2.1, "RPBE": -1.1, "ωB97M-V": 1.5}, "spread_in_decades": 2.4}, {"celsius": 600, "log10_per_second": {"r²SCAN+rVV10": 3.1, "CCSD(T) on a cluster": 2.3, "HSE06-D3(BJ)": 3.6, "rev-vdW-DF2": 2.2, "RPBE": -0.2, "ωB97M-V": 1.8}, "spread_in_decades": 1.8}, {"celsius": 800, "log10_per_second": {"r²SCAN+rVV10": 3.1, "CCSD(T) on a cluster": 2.4, "HSE06-D3(BJ)": 3.5, "rev-vdW-DF2": 2.4, "RPBE": 0.4, "ωB97M-V": 2.0}, "spread_in_decades": 1.5}, {"celsius": 1000, "log10_per_second": {"r²SCAN+rVV10": 3.1, "CCSD(T) on a cluster": 2.5, "HSE06-D3(BJ)": 3.4, "rev-vdW-DF2": 2.5, "RPBE": 0.8, "ωB97M-V": 2.1}, "spread_in_decades": 1.3}]}, {"of": "From the path's start over the saddle. The molecule can desorb instead, so this doesn't rank gases by how readily they react.", "rates": [{"celsius": 400, "log10_per_second": {"r²SCAN+rVV10": 8.3, "CCSD(T) on a cluster": 7.2, "HSE06-D3(BJ)": 7.6, "rev-vdW-DF2": 8.0, "RPBE": null, "ωB97M-V": 6.1}, "spread_in_decades": 2.2}, {"celsius": 600, "log10_per_second": {"r²SCAN+rVV10": 9.2, "CCSD(T) on a cluster": 8.3, "HSE06-D3(BJ)": 8.7, "rev-vdW-DF2": 9.0, "RPBE": null, "ωB97M-V": 7.5}, "spread_in_decades": 1.7}, {"celsius": 800, "log10_per_second": {"r²SCAN+rVV10": 9.8, "CCSD(T) on a cluster": 9.1, "HSE06-D3(BJ)": 9.4, "rev-vdW-DF2": 9.6, "RPBE": null, "ωB97M-V": 8.4}, "spread_in_decades": 1.4}, {"celsius": 1000, "log10_per_second": {"r²SCAN+rVV10": 10.2, "CCSD(T) on a cluster": 9.6, "HSE06-D3(BJ)": 9.9, "rev-vdW-DF2": 10.0, "RPBE": null, "ωB97M-V": 9.1}, "spread_in_decades": 1.1}]}, {"of": "Backwards from the path's end over the saddle.", "rates": [{"celsius": 400, "log10_per_second": {"r²SCAN+rVV10": -0.8, "CCSD(T) on a cluster": -2.4, "HSE06-D3(BJ)": -0.9, "rev-vdW-DF2": 0.4, "RPBE": 0.3, "ωB97M-V": -3.3}, "spread_in_decades": 3.7}, {"celsius": 600, "log10_per_second": {"r²SCAN+rVV10": 2.4, "CCSD(T) on a cluster": 1.1, "HSE06-D3(BJ)": 2.3, "rev-vdW-DF2": 3.3, "RPBE": 3.2, "ωB97M-V": 0.5}, "spread_in_decades": 2.8}, {"celsius": 800, "log10_per_second": {"r²SCAN+rVV10": 4.4, "CCSD(T) on a cluster": 3.4, "HSE06-D3(BJ)": 4.3, "rev-vdW-DF2": 5.1, "RPBE": 5.0, "ωB97M-V": 2.8}, "spread_in_decades": 2.3}, {"celsius": 1000, "log10_per_second": {"r²SCAN+rVV10": 5.7, "CCSD(T) on a cluster": 4.9, "HSE06-D3(BJ)": 5.7, "rev-vdW-DF2": 6.4, "RPBE": 6.3, "ωB97M-V": 4.4}, "spread_in_decades": 2.0}]}]}, "states": {"about": "All of these are r²SCAN+rVV10's, unless a key names another method. An atom's number is its place in the cell, and a bonded neighbour is any atom within about 1.3 times the sum of the covalent radii, which at a saddle can be a mere contact. Energies count from the surface before the step, with any arriving gas far away. An imaginary wavenumber is from DFT's curvature along a direction that the optimiser's model gave, so its size is a lower limit. Stiff vibrations are the harmonic ones above 1300 cm⁻¹, of the atoms around the reacting bonds alone. Bader's charges are left out where their basins were doubtful, and on a slab with covalent bonds between like atoms, where their signs can mislead. Löwdin's are on another scale, and are too positive by the electrons that their orbitals miss, as their mean shows. A slab's gap and edges are those of the whole thin slab at its k-points, surface states and underside included, so they aren't the material's own. Those points omit Γ, so they can overstate even the slab's gap, and serve only to compare states. Where a molecule has no bound empty level, its LUMO is a state of its box. The dipole is the whole cell's, and is positive where its positive end is on top.", "in_order": [{"state": "the surface before the step", "is": "a minimum", "bonded_neighbours_Å": {"Ge11": "Si23 2.38, Si27 2.38, Ge12 2.48", "Ge12": "Si24 2.47, Si28 2.47, Ge11 2.48"}, "loewdin_charges_e": {"Ge11": 0.19, "Ge12": -0.16, "mean of all atoms": 0.04}, "gap_eV": {"r²SCAN+rVV10": 1.22, "HSE06-D3(BJ)": 1.64}, "band_edges_from_the_vacuum_eV": {"r²SCAN+rVV10": {"highest_filled": -5.28, "lowest_empty": -4.06}, "HSE06-D3(BJ)": {"highest_filled": -5.48, "lowest_empty": -3.83}}, "dipole_e_Å": 0.16}, {"state": "the arriving gas", "is": "a molecule of AsH₃", "lengths_Å": {"As159–H160": 1.52}, "stiff_vibrations_per_cm": [2189, 2204, 2204], "bonded_neighbours_Å": {"As159": "H162 1.52, H161 1.52, H160 1.52", "H160": "As159 1.52"}, "loewdin_charges_e": {"As159": 0.09, "H160": 0.03, "mean of all atoms": 0.04}, "homo_lumo_gap_eV": {"r²SCAN+rVV10": 6.79, "HSE06-D3(BJ)": 6.85}}, {"state": "the path's start", "is": "a minimum", "energy_eV": -0.76, "lengths_Å": {"As159–Ge11": 2.54, "H160–Ge12": 4.45, "As159–H160": 1.5}, "stiff_vibrations_per_cm": [2214, 2256, 2269], "bonded_neighbours_Å": {"Ge11": "Si23 2.40, Si27 2.40, As159 2.54, Ge12 2.55", "Ge12": "Si28 2.47, Si24 2.47, Ge11 2.55", "As159": "H162 1.50, H160 1.50, H161 1.51, Ge11 2.54", "H160": "As159 1.50"}, "loewdin_charges_e": {"Ge11": 0.04, "Ge12": -0.21, "As159": 0.41, "H160": 0.06, "mean of all atoms": 0.04}, "gap_eV": {"r²SCAN+rVV10": 1.8, "HSE06-D3(BJ)": 2.21}, "dipole_e_Å": 0.65}, {"state": "the saddle", "is": "a saddle", "energy_eV": -0.15, "lengths_Å": {"As159–Ge11": 2.48, "H160–Ge12": 2.11, "As159–H160": 1.66}, "angles_deg": {"H160–As159–Ge11": 84, "As159–H160–Ge12": 118}, "imaginary_wavenumber_per_cm": 808, "stiff_vibrations_per_cm": [1409, 2061, 2254], "bonded_neighbours_Å": {"Ge11": "Si27 2.38, Si23 2.38, As159 2.48, Ge12 2.53", "Ge12": "Si24 2.43, Si28 2.43, Ge11 2.53", "As159": "H162 1.50, H161 1.53, H160 1.66, Ge11 2.48", "H160": "As159 1.66"}, "loewdin_charges_e": {"Ge11": 0.02, "Ge12": -0.2, "As159": 0.27, "H160": 0.06, "mean of all atoms": 0.04}, "gap_eV": {"r²SCAN+rVV10": 1.78, "HSE06-D3(BJ)": 2.17}, "dipole_e_Å": 0.52}, {"state": "the path's end", "is": "a minimum", "energy_eV": -2.03, "lengths_Å": {"As159–Ge11": 2.44, "H160–Ge12": 1.54, "As159–H160": 3.97}, "stiff_vibrations_per_cm": [2058, 2156, 2170], "bonded_neighbours_Å": {"Ge11": "Si23 2.39, Si27 2.40, As159 2.44, Ge12 2.50", "Ge12": "H160 1.54, Si24 2.39, Si28 2.39, Ge11 2.50", "As159": "H162 1.52, H161 1.52, Ge11 2.44", "H160": "Ge12 1.54"}, "loewdin_charges_e": {"Ge11": 0.03, "Ge12": 0.05, "As159": 0.04, "H160": -0.02, "mean of all atoms": 0.04}, "gap_eV": {"r²SCAN+rVV10": 1.99, "HSE06-D3(BJ)": 2.44}, "dipole_e_Å": 0.19}]}, "structures": {"about": "Positions in Å of the reacting groups and the atoms that hold them, with the vacuum along +z. The slab is periodic in its plane, so two bonded atoms may be printed a cell apart. The minima and saddles are r²SCAN+rVV10's.", "the path's start": "Ge11 8.62 7.69 14.81; Ge12 11.10 7.69 15.43; Si23 7.79 5.71 13.73; Si24 11.42 5.84 13.82; Si27 7.79 9.66 13.73; Si28 11.42 9.53 13.82; As159 7.35 7.65 17.00; H160 7.62 6.52 17.95; H161 5.84 7.61 16.99; H162 7.55 8.80 17.94", "the saddle": "Ge11 8.51 7.69 14.82; Ge12 11.00 7.68 15.25; Si23 7.78 5.69 13.74; Si24 11.43 5.79 13.80; Si27 7.78 9.68 13.75; Si28 11.44 9.59 13.80; As159 8.48 7.63 17.30; H160 10.11 7.36 17.14; H161 7.43 7.12 18.29; H162 8.53 9.07 17.72", "the path's end": "Ge11 8.36 7.69 15.03; Ge12 10.85 7.68 15.03; Si23 7.79 5.74 13.76; Si24 11.43 5.74 13.77; Si27 7.79 9.64 13.76; Si28 11.43 9.63 13.77; As159 7.53 7.56 17.33; H160 11.40 7.69 16.46; H161 6.11 7.93 16.90; H162 7.86 9.02 17.59"}, "run_times": ["relaxations with the learned potential PET-MAD and D3(BJ) (158 atoms): 49 s on 8 vCPUs (AMD EPYC).", "search for the step's paths with the learned potential PET-MAD and D3(BJ) (162 atoms): 2,013 s on 16 vCPUs (AMD EPYC).", "r²SCAN+rVV10 relaxation in our DFT code, with the learned potential PET-MAD choosing the steps, 4 runs (158 to 162 atoms): 53 to 96 s each on 16 vCPUs (AMD EPYC).", "r²SCAN+rVV10 single point in our DFT code, with a search for lower electronic states, 7 runs (158 to 162 atoms): 80 to 119 s each on 16 vCPUs (AMD EPYC).", "r²SCAN+rVV10 relaxation of a molecule in our DFT code, with the learned potential PET-MAD choosing the steps (4 atoms): 14 s on 8 vCPUs (AMD EPYC).", "r²SCAN+rVV10 single point of a molecule in our DFT code, with a search for lower electronic states (4 atoms): 15 s on 8 vCPUs (AMD EPYC).", "r²SCAN+rVV10 search for saddles and their ends in our DFT code, with the learned potential PET-MAD choosing the steps (162 atoms): 767 s on 16 vCPUs (AMD EPYC).", "rev-vdW-DF2 single point of a molecule in our DFT code, with a search for lower electronic states (4 atoms): 11 s on 8 vCPUs (AMD EPYC).", "RPBE single point of a molecule in our DFT code, with a search for lower electronic states (4 atoms): 7 s on 8 vCPUs (AMD EPYC).", "HSE06-D3(BJ) single point of a molecule in our DFT code, with a search for lower electronic states (4 atoms): 12 s on 8 vCPUs (AMD EPYC).", "ωB97M-V single point of a molecule in our DFT code, with a search for lower electronic states (4 atoms): 36 s on 8 vCPUs (AMD EPYC).", "rev-vdW-DF2 single point in our DFT code, with a search for lower electronic states (158 atoms): 59 s on 16 vCPUs (AMD EPYC).", "RPBE single point in our DFT code, with a search for lower electronic states (158 atoms): 41 s on 16 vCPUs (AMD EPYC).", "HSE06-D3(BJ) single point in our DFT code, with a search for lower electronic states (158 atoms): 26 s on one H200.", "ωB97M-V single point in our DFT code, with a search for lower electronic states (158 atoms): 66 s on one H200.", "rev-vdW-DF2 single points on 3 structures in our DFT code, with a search for lower electronic states (162 atoms): 181 s on 16 vCPUs (AMD EPYC).", "RPBE single points on 3 structures in our DFT code, with a search for lower electronic states (162 atoms): 143 s on 16 vCPUs (AMD EPYC).", "HSE06-D3(BJ) single points on 3 structures in our DFT code, with a search for lower electronic states (162 atoms): 78 s on one H200.", "ωB97M-V single points on 3 structures in our DFT code, with a search for lower electronic states (162 atoms): 200 s on one H200.", "r²SCAN+rVV10 force constants by finite differences in our DFT code, 4 runs (158 to 162 atoms): 310 to 601 s each on 16 vCPUs (AMD EPYC).", "r²SCAN+rVV10 force constants by finite differences in our DFT code (4 atoms): 38 s on 8 vCPUs (AMD EPYC).", "single points of a molecule or a capped cluster in HSE06-D3(BJ), ωB97M-V, r²SCAN+rVV10, in a triple-zeta basis, in our DFT code, 5 runs (4 to 25 atoms): 3 to 22 s each on 8 vCPUs (AMD EPYC).", "CCSD(T) of a molecule or a capped cluster in a triple-zeta basis, with MP2 in a quadruple-zeta one, in our DFT code, 4 runs (21 to 25 atoms): 72 to 198 s each on 32 vCPUs (AMD EPYC).", "CCSD(T) of a molecule or a capped cluster in a triple-zeta basis, with MP2 in a quadruple-zeta one, in our DFT code (4 atoms): 5 s on 8 vCPUs (AMD EPYC)."]}